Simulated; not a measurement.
{"formula": "Sr11In3Al4", "space_group": "Fm-3m", "property": "orbital make-up of the electronic states", "method": {"name": "r²SCAN, with Löwdin's projections of the states", "program": "our DFT code", "known_error": "In our tests on 61 crystals, our DFT code and VASP agreed within 0.05 eV on a centre and 1 point on a share nine times in ten, but another choice of orbitals often changes a share by 10 to 60% of itself, and typically moves a centre by 0.1 eV, or by 0.3 for an early metal's d and 0.7 for a metal's p."}, "notes": ["Our DFT code projects the states on free atoms' orbitals, made orthogonal by Löwdin's method, and our own script averages over energy, so counts and shares are approximate.", "A shell's centre is the mean energy of the middle 80% of its filled states, over all its element's atoms, and its marks are the means around their 10% and 90% points. Its count includes its share of the bonds, so a formally empty shell has one too.", "Energies are from the Fermi level, and states are counted down to −17 eV. A shell may have gaps between its marks, so its centre is a mean and needn't be a level. Weight in a distant band can pull a mark far out, and the centre too.", "Densities of states are of both spins, and are converged to about 5%, except beside narrow peaks and in dips. Those at the Fermi level are averaged over about 0.1 eV, so beside a steep edge they take in its tail.", "The rest of the states lies in shells that aren't named, such as most elements' outer s, or in no orbital, as between the atoms. Most metals' empty p shells aren't projected on, so their neighbours' counts and shares take in part of that weight.", "The empty d shell of Sr is projected on for the shares, and not for the counts.", "The d shell of Sr is wide enough to take in part of the neighbours' states, so its weight at the Fermi level can be too high.", "These states are calculated without spin–orbit coupling, which would split In 5p."], "caution": "The crystal's structure or ground state is in some doubt; see the notes after the results.", "structure": {"cell": {"a": 17.556}, "sites": [["Sr", "4a", 0, 0, 0], ["Sr", "4b", 0.5, 0.5, 0.5], ["Sr", "32f", 0.3689, 0.3689, 0.3689], ["Sr", "48h", 0, 0.1687, 0.1687], ["In", "24e", 0.2808, 0, 0], ["Al", "32f", 0.1952, 0.1952, 0.1952]], "relaxed_in": "r²SCAN", "starting_structure": "a calculated one from the Materials Project"}, "values": {"filled_shells": {"In 5s": {"electrons_per_atom": 1.7, "centre_eV": -5.08, "lower_mark_eV": -5.6, "upper_mark_eV": -3.2}, "In 5p": {"electrons_per_atom": 3.5, "centre_eV": -0.89, "lower_mark_eV": -2.0, "upper_mark_eV": -0.2}, "Al 3p": {"electrons_per_atom": 2.9, "centre_eV": -1.77, "lower_mark_eV": -4.7, "upper_mark_eV": -0.5}}, "states_at_the_fermi_level_per_eV_per_atom": 0.33, "mean_states_per_eV_per_atom_in_ranges_from_the_fermi_level": {"−1.5 to 0 eV": 0.73, "−0.3 to 0 eV": 0.54, "0 to 0.3 eV": 0.45, "0 to 1.5 eV": 0.91}, "shares_at_the_fermi_level_percent": {"Sr 4d": 46, "In 5p": 34, "Al 3p": 8, "the rest": 11}, "states_at_the_fermi_level_per_eV_per_atom_of_its_element": {"Sr 4d": 0.25, "In 5s": 0.006, "In 5p": 0.67, "Al 3p": 0.12}}, "ground_state": {"method": "r²SCAN", "program": "our DFT code", "energy_above_hull_meV_per_atom": 4, "magnetic_order": "antiferromagnetic"}, "notes_on_the_results": {"notes": ["Within 1.5 eV of the Fermi level the density of states, per eV and atom and averaged over about 0.1 eV, is highest (1.23) at the upper end of that range. Within 1.5 eV of the Fermi level it is lowest (0.31) at −0.05 eV.", "The remaining notes are on the crystal's structure and ground state.", "DFT often gives a metal weak moments that the real one lacks, so this one's may not be real."]}, "run_times": {"this_property": ["Our DFT code, r²SCAN single point with density of states, 4 runs (72 atoms, 3×3×3 k-mesh, 144-point k-mesh for the density of states, spin-polarised): 18 to 20 min each on 16 vCPUs (AMD EPYC), summing to 76 min.", "Of these, the runs added for the analysis of the shells (methods run: r²SCAN) used 9.8 vCPU-hours.", "Of these, the runs added for the analysis of the Fermi level (methods run: r²SCAN) used 11 vCPU-hours.", "A calculation may also rest on runs that weren't added for it."]}}